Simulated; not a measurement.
{"formula": "PdAl6Si2", "space_group": "P-62m", "property": "Bader charges", "method": {"name": "r²SCAN, with Bader's analysis of the density", "program": "our DFT code", "known_error": "In our tests on over 100 crystals, our DFT code's and VASP's mean charges of an element differed by 0.01 e in the median, and by about 0.3 e at most, in perchlorates, where our DFT code's match a calculation with all the electrons."}, "notes": ["Sites are numbered by element in the order of the structure's list, and are given only where an element's atoms differ by 0.05 e or more.", "A Bader charge is not an oxidation state: in a salt it's usually smaller, and in an alloy it also counts how the atoms share the space.", "Our own script averages the atoms' charges, and gives any maximum of the density on a bond between two like atoms of a non-metal or metalloid to those atoms.", "Electrons between the atoms, as in an electride, count as an atom's unless the density has a maximum there."], "structure": {"cell": {"a": 6.64, "c": 3.77}, "sites": [["Pd", "1a", 0, 0, 0], ["Al", "3f", 0.3935, 0, 0], ["Al", "3g", 0.741, 0, 0.5], ["Si", "2d", "1/3", "2/3", 0.5]], "relaxed_in": "r²SCAN", "starting_structure": "a calculated one from the Alexandria database"}, "values": {"mean_charges_e": {"Pd": -3.86, "Al": 1.5, "Si": -2.57}, "charges_of_unlike_sites_e": {"Al1": 1.26, "Al2": 1.74}, "mean_basin_volumes_Å3": {"Pd": 32.0, "Al": 9.2, "Si": 28.4}}, "ground_state": {"method": "r²SCAN", "program": "our DFT code", "energy_above_hull_meV_per_atom": 92, "magnetic_order": "none"}, "run_times": {"this_property": ["Our DFT code, r²SCAN single point with Bader charges (9 atoms, 832 k-points): 27 s on 4 vCPUs (AMD EPYC)."]}}